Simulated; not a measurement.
{"formula": "NbV3Mn4", "space_group": "Pmmm", "property": "relaxed structure and formation energy", "method": {"name": "r²SCAN", "program": "dft", "known_error": "On magnetic metals in our tests, it missed measured formation enthalpies by 0.08 eV per atom and volumes by 2% on average. Its competing phases and elements may have used any of our builds. Put on one zero, their energies agreed within 0.13 meV per atom in nine of ten, but about one magnetic run in fifty ended in another state."}, "notes": ["A learned potential took the relaxation's first steps, and DFT finished it. No distortion of lower symmetry was looked for, except any that an order of spins or orbitals brings, so the crystal may be unstable against one.", "The hull is built from a list of measured and predicted phases of these elements, in the same method. Most of those were relaxed by a learned potential and then loosely by DFT, which in a few left the potential's cell as it was.", "In our tests the cohesive energies of 22 transition metals missed by 0.4 eV per atom on average, and a compound carries its elements' errors in proportion.", "The states at the Fermi level are averaged over about 0.1 eV.", "A label such as V1 counts that element's sites, in the structure's order.", "The formation energy is relative to bcc Nb, bcc V and antiferromagnetic δ-Mn (lower in r²SCAN than its usual form).", "Our list of phases has no other structure of this formula, so none was compared.", "r²SCAN can give a metal moments that are too large, or that the real one lacks, and can choose the wrong order.", "r²SCAN's large moments on V made several metals' volumes over 5% too large in our tests."], "values": {"formation_energy_eV_per_atom": -0.127, "energy_above_hull_meV_per_atom": 47, "cohesive_energy_eV_per_atom": 4.3, "band_gap_eV": 0.0, "states_at_fermi_level_per_eV_per_atom": 0.59, "unenhanced_sommerfeld_coefficient_mJ_per_K2_per_mol_of_atoms": 1.39, "density_g_per_cm3": 6.98, "volume_Å3_per_atom": 13.83, "magnetic_order": "ferrimagnetic", "kind_of_order_is_decided_in_this_method": true, "net_moment_μB_per_formula_unit": 1.73, "dimensions_of_bonding": 3, "is_polar": false, "nearest_neighbours_Å": {"V–Mn": 2.56, "Nb–Mn": 2.61}, "neighbours": {"Nb": "8 Mn (4 at 2.61 and 4 at 2.69 Å), 2 Nb at 3.01 Å and 4 V at 3.05 Å", "V1": "8 Mn (4 at 2.56 and 4 at 2.61 Å) and 6 V at 3.01 Å", "V2": "8 Mn (2 at 2.60, 4 at 2.61 and 2 at 2.65 Å), 4 V at 3.01 Å and 2 Nb at 3.05 Å", "Mn1": "4 Nb at 2.61 Å, 4 V at 2.65 Å and 6 Mn (2 at 3.01 and 4 at 3.09 Å)", "Mn2": "8 V (4 at 2.60 and 4 at 2.61 Å) and 6 Mn (4 at 2.98 and 2 at 3.01 Å)", "Mn3": "6 V (2 at 2.56 and 4 at 2.61 Å), 2 Nb at 2.69 Å and 6 Mn (2 at 2.98, 2 at 3.01 and 2 at 3.09 Å)"}, "lowest_mixture_of_other_formulas": [{"formula": "VMn", "space_group": "Pm-3m", "share_of_atoms": 0.75, "formation_energy_eV_per_atom": -0.224, "structure_is_from": "the Materials Project"}, {"formula": "NbMn2", "space_group": "Ama2", "share_of_atoms": 0.188, "formation_energy_eV_per_atom": -0.037}, {"formula": "Nb", "share_of_atoms": 0.062}], "energy_above_that_mixture_meV_per_atom": 47}, "structure": {"cell": {"a": 3.013, "b": 4.271, "c": 8.6}, "sites": [["Nb", "1a", 0, 0, 0], ["V", "1c", 0, 0, 0.5], ["V", "2r", 0, 0.5, 0.2531], ["Mn", "1f", 0.5, 0.5, 0], ["Mn", "1h", 0.5, 0.5, 0.5], ["Mn", "2s", 0.5, 0, 0.2589]], "relaxed_in": "r²SCAN", "before_relaxation": {"source": "a calculated one from the Alexandria database", "space_group": "Pmmm", "cell": {"a": 2.932, "b": 4.144, "c": 8.272}, "sites": [["Nb", "1a", 0, 0, 0], ["V", "1c", 0, 0, 0.5], ["V", "2r", 0, 0.5, 0.2578], ["Mn", "1f", 0.5, 0.5, 0], ["Mn", "1h", 0.5, 0.5, 0.5], ["Mn", "2s", 0.5, 0, 0.2608]]}}, "run_times": {"relaxation_and_ground_state": ["The learned potential PET-OMat, first guess at the structure, which DFT may not use (8 atoms): 8 s on 4 vCPUs (AMD EPYC).", "r²SCAN single point, 2 runs (8 atoms, spin-polarised): 49 s (96 k-points) and 80 s (324 k-points, light settings) on 4 vCPUs (AMD EPYC).", "r²SCAN single point, 10 runs (16 atoms, 240 k-points, spin-polarised, light settings): 3.3 to 11 min each on 16 vCPUs (AMD EPYC), summing to 82 min.", "r²SCAN relaxation, 4 runs (8 atoms): from 9 s (324 k-points, 7 steps) to 20 s (378 k-points, spin-polarised, 8 steps) on 16 vCPUs (AMD EPYC), summing to 65 s.", "r²SCAN single point, 35 runs (8 atoms): from 12 s (420 k-points, light settings) to 66 s (420 k-points, spin-polarised, light settings) on 4 vCPUs (AMD EPYC), summing to 18 min.", "r²SCAN single point, 12 runs (spin-polarised): from 13 s (8 atoms, 800 k-points) to 71 s (16 atoms, 240 k-points, light settings) on 16 vCPUs (AMD EPYC), summing to 5.2 min.", "r²SCAN relaxation, 2 runs (16 atoms, 162 k-points, spin-polarised, 9 steps): 3.0 min each on 16 vCPUs (AMD EPYC).", "r²SCAN single point with band energies (8 atoms, 800 k-points, bands at 345 k-points, spin-polarised): 21 s on 16 vCPUs (AMD EPYC).", "Together these used 26 vCPU-hours."]}}